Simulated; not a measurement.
{"formula": "Ga2Al", "space_group": "Cmmm", "property": "orbital make-up of the electronic states", "method": {"name": "r²SCAN, with Löwdin's projections of the states", "program": "our DFT code", "known_error": "In our tests on 61 crystals, our DFT code and VASP agreed within 0.05 eV on a centre and 1 point on a share nine times in ten, but another choice of orbitals often changes a share by 10 to 60% of itself, and typically moves a centre by 0.1 eV, or by 0.3 for an early metal's d and 0.7 for a metal's p."}, "notes": ["Our DFT code projects the states on free atoms' orbitals, made orthogonal by Löwdin's method, and our own script averages over energy, so counts and shares are approximate.", "A shell's centre is the mean energy of the middle 80% of its filled states, over all its element's atoms, and its marks are the means around their 10% and 90% points. Its count includes its share of the bonds, so a formally empty shell has one too.", "Energies are from the Fermi level, and states are counted down to −17 eV. A shell may have gaps between its marks, so its centre is a mean and needn't be a level. Weight in a distant band can pull a mark far out, and the centre too.", "Densities of states are of both spins, and are converged to about 5%, except beside narrow peaks and in dips. Those at the Fermi level are averaged over about 0.1 eV, so beside a steep edge they take in its tail.", "The rest of the states lies in shells that aren't named, such as most elements' outer s, or in no orbital, as between the atoms."], "caution": "The crystal's structure or ground state is in some doubt; see the notes after the results.", "structure": {"cell": {"a": 4.085, "b": 12.571, "c": 3.953}, "sites": [["Ga", "2a", 0, 0, 0], ["Ga", "2c", 0.5, 0, 0.5], ["Ga", "4i", 0, 0.3309, 0], ["Al", "4j", 0, 0.1674, 0.5]], "relaxed_in": "r²SCAN", "starting_structure": "a calculated one from the Alexandria database"}, "values": {"filled_shells": {"Ga 4s": {"electrons_per_atom": 1.2, "centre_eV": -5.45, "lower_mark_eV": -10.4, "upper_mark_eV": -1.0}, "Ga 4p": {"electrons_per_atom": 1.9, "centre_eV": -4.55, "lower_mark_eV": -9.5, "upper_mark_eV": -0.9}, "Al 3p": {"electrons_per_atom": 1.8, "centre_eV": -4.91, "lower_mark_eV": -9.9, "upper_mark_eV": -0.9}}, "states_at_the_fermi_level_per_eV_per_atom": 0.36, "mean_states_per_eV_per_atom_in_ranges_from_the_fermi_level": {"−1.5 to 0 eV": 0.35, "−0.3 to 0 eV": 0.37, "0 to 0.3 eV": 0.37, "0 to 1.5 eV": 0.38}, "shares_at_the_fermi_level_percent": {"Ga 4p": 43, "Ga 4s": 22, "Al 3p": 20, "the rest": 16}, "states_at_the_fermi_level_per_eV_per_atom_of_its_element": {"Ga 4s": 0.12, "Ga 4p": 0.23, "Al 3p": 0.21}}, "ground_state": {"method": "r²SCAN", "program": "our DFT code", "energy_above_hull_meV_per_atom": 117, "magnetic_order": "none"}, "notes_on_the_results": {"notes": ["Within 1.5 eV of the Fermi level the density of states, per eV and atom and averaged over about 0.1 eV, is highest (0.39) at +0.85 eV. Within 1.5 eV of the Fermi level it is lowest (0.33) at −0.75 eV.", "The remaining notes are on the crystal's structure and ground state.", "The crystal's relaxation began in space group P2/m with 6 atoms in the primitive cell, and ended within 0.03 Å of the higher symmetry of space group Cmmm.", "Another structure of this formula, one from Alexandria in space group R-3m, lies 50 meV per atom below the crystal."]}, "run_times": {"this_property": ["Our DFT code, r²SCAN single point with density of states (6 atoms, 9×9×9 k-mesh, 17×17×17 k-mesh for the density of states): 28 s on 16 vCPUs (Intel Xeon)."]}}